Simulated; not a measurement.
{"formula": "Cu2ZnGeTe4", "space_group": "I-4", "property": "shifts of the vibrations at Γ with pressure", "method": {"name": "harmonic modes at Γ, from force constants by displacements in r²SCAN+rVV10, in cells with 2% less and more volume, with the shape and atoms relaxed", "program": "The DFT code, with our own scripts for the modes and their slopes", "known_error": "In our only test on a metal, Sb, the slope was nearly twice the measured one, while in 14 insulators without moments, half of 62 measured slopes, all under 10 cm⁻¹ per GPa, were met within 0.4."}, "notes": ["A Grüneisen parameter is −d ln ν/d ln V, and a slope is that times the frequency over the bulk modulus, both at zero pressure and 0 K.", "In our tests, two codes' Grüneisen parameters differed by up to 0.15 for lines above 170 cm⁻¹, and mostly by up to 0.4 for those from 90 to 150, and none under 90 was compared. For a line near 90 cm⁻¹ that pressure softens fast, they were −5.9 and −4.4.", "In our tests on 20 non-magnetic metals in r²SCAN, 1.5 times the k-points along each axis changed the highest line's Grüneisen parameter by 3% or less in 18, and by 10 and 14% in the other two.", "The k-points can move a metal's low modes far: in our tests a denser mesh raised one by half in one metal, and made a large imaginary one real in another.", "The values leave out spin–orbit coupling.", "The remaining notes are on the crystal's structure and ground state.", "r²SCAN+rVV10 puts Cu's and Ag's filled d levels too high, so such a compound's gap is typically 0.6 to 1.1 eV too narrow, and can close."], "caution": "Some of these results are doubtful; see the notes after them.", "values": {"highest_mode_slope_cm-1_per_GPa": 5.0, "highest_mode_gruneisen_parameter": 1.3, "least_gruneisen_parameter_of_modes_from_50_cm-1": -1.6, "modes": [{"frequency_cm-1": 55, "symmetry": "E", "allowed_in": "Raman and infrared", "gruneisen_parameter": -1.6, "slope_cm-1_per_GPa": -1.5, "kinetic_energy_and_motion": "Te 57%, Cu 27%"}, {"frequency_cm-1": 72, "symmetry": "B", "allowed_in": "Raman and infrared", "gruneisen_parameter": 0.0, "slope_cm-1_per_GPa": 0.0, "kinetic_energy_and_motion": "Te 46%, Zn 28%, Cu 26%"}, {"frequency_cm-1": 76, "symmetry": "E", "allowed_in": "Raman and infrared", "gruneisen_parameter": -0.2, "slope_cm-1_per_GPa": -0.3, "kinetic_energy_and_motion": "Te 60%, Cu 17%"}, {"frequency_cm-1": 83, "symmetry": "B", "allowed_in": "Raman and infrared", "gruneisen_parameter": 0.1, "slope_cm-1_per_GPa": 0.1, "kinetic_energy_and_motion": "Te 55%, Cu 28%, Ge 17%"}, {"frequency_cm-1": 131, "symmetry": "A", "allowed_in": "Raman", "gruneisen_parameter": 1.7, "slope_cm-1_per_GPa": 3.9, "kinetic_energy_and_motion": "Te 100%"}, {"frequency_cm-1": 138, "symmetry": "A", "allowed_in": "Raman", "gruneisen_parameter": 1.5, "slope_cm-1_per_GPa": 3.7, "kinetic_energy_and_motion": "Te 100%"}, {"frequency_cm-1": 150, "symmetry": "A", "allowed_in": "Raman", "gruneisen_parameter": 1.5, "slope_cm-1_per_GPa": 4.0, "kinetic_energy_and_motion": "Te 100%"}, {"frequency_cm-1": 150, "symmetry": "E", "allowed_in": "Raman and infrared", "gruneisen_parameter": 2.2, "slope_cm-1_per_GPa": 5.9, "kinetic_energy_and_motion": "Cu 77%; stretches Cu–Te"}, {"frequency_cm-1": 160, "symmetry": "B", "allowed_in": "Raman and infrared", "gruneisen_parameter": 2.2, "slope_cm-1_per_GPa": 6.1, "kinetic_energy_and_motion": "Cu 65%, Te 18%, Zn 16%; stretches Cu–Te"}, {"frequency_cm-1": 175, "symmetry": "B", "allowed_in": "Raman and infrared", "gruneisen_parameter": 2.23, "slope_cm-1_per_GPa": 6.8, "kinetic_energy_and_motion": "Cu 45%, Te 35%, Zn 20%; stretches Cu–Te"}, {"frequency_cm-1": 177, "symmetry": "E", "allowed_in": "Raman and infrared", "gruneisen_parameter": 2.44, "slope_cm-1_per_GPa": 7.6, "kinetic_energy_and_motion": "Cu 55%, Te 42%; stretches Cu–Te"}, {"frequency_cm-1": 187, "symmetry": "E", "allowed_in": "Raman and infrared", "gruneisen_parameter": 2.02, "slope_cm-1_per_GPa": 6.6, "kinetic_energy_and_motion": "Zn 53%, Te 39%; stretches Zn–Te"}, {"frequency_cm-1": 191, "symmetry": "B", "allowed_in": "Raman and infrared", "gruneisen_parameter": 2.05, "slope_cm-1_per_GPa": 6.8, "kinetic_energy_and_motion": "Te 54%, Zn 25%, Cu 19%; stretches Zn–Te and Cu–Te"}, {"frequency_cm-1": 212, "symmetry": "E", "allowed_in": "Raman and infrared", "gruneisen_parameter": 1.36, "slope_cm-1_per_GPa": 5.0, "kinetic_energy_and_motion": "Ge 71%, Te 27%"}, {"frequency_cm-1": 218, "symmetry": "B", "allowed_in": "Raman and infrared", "gruneisen_parameter": 1.3, "slope_cm-1_per_GPa": 5.0, "kinetic_energy_and_motion": "Ge 71%, Te 26%"}], "bulk_modulus_GPa": 57, "percent_change_of_axes_for_1_percent_of_volume": {"a": 0.34, "c": 0.33}}, "structure": {"cell": {"a": 5.991, "c": 11.923}, "sites": [["Cu", "2a", 0, 0, 0], ["Cu", "2c", 0, 0.5, 0.25], ["Zn", "2b", 0, 0, 0.5], ["Ge", "2d", 0, 0.5, 0.75], ["Te", "8g", 0.239, 0.2491, 0.1236]], "relaxed_in": "r²SCAN+rVV10", "starting_structure": "a calculated one from the Materials Project"}, "ground_state": {"method": "r²SCAN+rVV10", "program": "dft", "energy_above_hull_meV_per_atom": 11, "magnetic_order": "none"}, "notes_on_the_results": {"notes": ["If it's really a metal, free electrons largely hide the infrared lines.", "A separate calculation of its harmonic spectrum, by frozen waves, found no imaginary mode at its own wavevectors."]}, "run_times": {"this_property": ["r²SCAN+rVV10 relaxation in a fixed cell, 5 runs (8 atoms, 432 k-points): from 12 s (1 step) to 21 s (3 steps) on 16 vCPUs (AMD EPYC), summing to 89 s.", "r²SCAN+rVV10 finite-difference Γ-point phonons with their ground state, 3 runs (8 atoms, 432 k-points): 9.6 to 11 min each on 16 vCPUs (AMD EPYC), summing to 30 min.", "Together these used 8.5 vCPU-hours."]}}